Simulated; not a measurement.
{"film": "amorphous In–Ga–Zn oxide (In:Ga:Zn = 5:1:3)", "defect": "an oxygen vacancy", "method": "Plane-wave PAW DFT in VASP 6.6.1, with the potentials In_d, Ga_d_GW, Zn, O and H, at 450 eV, in a periodic amorphous cell of about 72 metal atoms, made self-consistent at the one k-point (¼, ¼, ¼). Each run begins with a rough one in PBEsol, which in a charged cell gives a BRMIX warning, as it starts from neutral atoms. Every run is a single point at a structure that r²SCAN relaxed in our DFT code, in a cell that a learned potential had quenched. A defect's structure is a minimum from a search about one site. It needn't be the lowest there, nor its charge the stable one. The cell has one defect for about 100 O, and a uniform background cancels any charge. Its O are matched to the perfect film's by the least movement, which also names any vacant site, and a distance from the defect is from the nearest of that site and its H. r²SCAN and LAK are meta-GGAs, and HSE06 is a screened hybrid. A shift is a core electron's binding energy, as XPS sees it, less its element's mean in the perfect cell. An initial-state shift has no hole, and is that of the depth of r²SCAN's 1s level, for the metals too. A shift with the hole comes from the cost in total energy of taking an electron from one atom's O 1s, In 3d, Ga 2p or Zn 2p shell and out of the cell, while the valence electrons relax, without spin, and the atoms and the other core electrons are held. That cost less the 1s level's depth is set against its mean over eight O, or two atoms of that metal, drawn at random from the perfect cell, and the difference is added to the initial-state shift. A defect's cell is aligned with the perfect one on the levels of the half of the atoms that lie furthest from the defect. The atoms described are any hydroxyl's O, the nearest metal to any H on metal and, where electrons are trapped, the nearby metal or pair of metals whose spheres gain most s electrons in r²SCAN. Beside an H, those must also match the metals that hold the electrons in our DFT code. If that leaves no O or no metal, the most changed one is added, which is that within 4 Å whose 1s level the defect moves most, up or down. In, Ga and Zn count as bonded to O within 2.65, 2.35 and 2.5 Å, and to H within 2.45, 2.2 and 2.25, and H to O within 1.3.", "film's_making": "The film is modelled by 6 cubic, periodic and stoichiometric cells of 168 atoms, with no surface and no hydrogen of their own. A learned potential cooled each from a melt, at 10 K/ps from 1,900 to 700 K, at no pressure. 2 more of this film's cells were dropped for beginning to crystallise. r²SCAN relaxed the cells to zero pressure, though a cube keeps a shear stress of about 1 GPa, and aged them: it put a vacancy (neutral, and +2) or a proton at each O, or a hydride beside each metal atom, relaxed, undid that and relaxed again, and kept any form that was over 0.04 eV lower with no O–O or metal–metal bond. A wider search can still find lower ones. A sputtered or ALD film isn't made so, and its structure may differ.", "known_errors": "An initial-state shift can have the wrong sign beside a defect: in our first 450 or so defects, r²SCAN's hole added 0.4 to 1.0 eV at a hydroxyl, and took 0.3 to 1.0 eV from a metal with trapped electrons, 0.2 ± 0.1 from a hydride's metal and 0.1 ± 0.2 from an O beside a vacancy. Beside a charged defect that was alone, with no free carriers, the shifts would be roughly 0.2 eV higher for each positive charge and lower for each negative one, which can be 100% of them, and that isn't added. The few drawn atoms leave the zero of the shifts with a hole unsure by about 0.04 eV, or 8% of a shift of 0.5 eV. In five defects' cells, a cutoff of 600 eV or four k-points moved r²SCAN's shifts by at most 0.01 eV, or 2% of their mean size. Between gases, such shifts were within about 5% of those of PySCF with all electrons, though each metal had only two or three gases. No larger cell was tried, and no second code has repeated a film.", "lab_check": "Against hydroxyls' measured O 1s shifts in eight crystalline hydroxides and oxyhydroxides, r²SCAN's were 14% (0.16 eV) off on average, mostly too small, which passes our bar of 25%. LAK's and HSE06's were 12% off. In amorphous InGaZnO₄, ZnGa₂O₄ and ZnAl₂O₄, seven separations of O 1s from a metal's line, less the same in that metal's own oxide, were 92% (0.23 eV) off in r²SCAN, which misses that bar, though the sources themselves scatter by 0.1 to 0.3 eV. The shifts of metal–metal bonds in GaSe and InSe had the right sign and were 33% too small, but are too few for a test. No shift at a vacancy or a hydride was checked.", "series": "XPS shifts: oxygen vacancies in amorphous In–Ga–Zn oxide (In:Ga:Zn = 5:1:3)", "cell": {"name": "cell 5, site 160", "atoms_with_no_defect": "In40 Ga8 Zn24 O96", "side_Å": 12.97, "film's_density_g/cm³": 6.31}, "charge": "+2", "metals_about_the_vacant_site_in_the_perfect_film": "In2Ga", "atoms_within_4_Å_of_the_defect_or_described_below,_by_their_numbers_in_this_cell,_xyz_in_Å": "the vacant site: 0.00 0.00 0.00; In 24: -1.23 0.16 0.64; O 107: -0.59 1.50 -0.81; O 103: -0.91 -1.69 -0.71; In 1: 1.53 1.54 -1.17; O 165: -0.68 -1.12 2.21; Zn 59: -0.63 -1.08 -2.60; O 119: -1.21 1.78 1.97; Ga 46: 1.11 -1.43 2.34; O 91: 0.72 0.28 -2.96; O 156: 3.07 0.48 0.17; O 111: 1.89 -2.33 0.85; Zn 70: 0.26 -3.23 -0.33; O 164: 1.71 2.71 0.68; Ga 43: 3.06 -1.30 -0.28; O 82: -3.33 -0.30 0.50; O 146: -2.40 -0.18 -2.48; O 108: 2.13 0.01 2.86; O 97: 2.48 -1.90 -1.87; Zn 49: 2.75 1.55 1.82; In 36: -1.98 1.91 -2.42; In 27: -3.16 -1.78 -1.01; In 33: 0.06 3.43 1.77", "about_this_form": ["The film doesn't go back once this defect is undone, so its changes include a lasting rearrangement."], "atoms": [{"line": "O 1s of atom 165", "is": "the most changed O within 4 Å", "neighbours_(and_how_many_O_each_metal_has)": "Ga at 1.82 Å (4 O), Zn at 1.99 Å (4 O), In at 2.10 Å (5 O)", "from_the_defect_Å": 2.57, "in_the_perfect_film": "Ga at 1.79 Å (4 O), Zn at 1.92 Å (5 O), In at 2.20 Å (6 O)", "moved_from_there_Å": 0.46, "initial-state_shift_in_r²SCAN_eV": 0.07, "of_which_the_change_from_the_perfect_film_eV": 0.57, "shift_with_the_hole_eV": {"r²SCAN": 0.17, "LAK": 0.19, "HSE06": 0.18}}, {"line": "Zn 2p of atom 59", "is": "the most changed metal within 4 Å", "neighbours": "O at 1.95, 1.99, 2.01 and 2.01 Å; nearest metal In at 3.07 Å", "from_the_defect_Å": 2.89, "in_the_perfect_film": "O at 1.98, 1.99, 2.01 and 2.07 Å; nearest metal Zn at 2.97 Å", "moved_from_there_Å": 0.17, "initial-state_shift_in_r²SCAN_eV": -0.24, "of_which_the_change_from_the_perfect_film_eV": -0.39, "shift_with_the_hole_eV": {"r²SCAN": -0.22, "LAK": -0.21, "HSE06": -0.22}}], "other_atoms_within_4_Å": {"columns": "the atom (and its neighbours), its distance from the defect in Å, its initial-state shift in r²SCAN, and the change in that from the perfect film, in eV", "rows": ["In 24 (5 O, was 6 O) 1.39 -0.14 -0.06", "O 107 (In3, was In4) 1.81 -0.40 -0.32", "O 103 (In2Zn2) 2.04 -0.06 0.08", "In 1 (6 O, was 5 O) 2.47 0.07 -0.10", "O 119 (In3, was In4) 2.92 -0.69 -0.20", "Ga 46 (4 O) 2.96 0.18 0.03", "O 91 (In3Zn) 3.06 -0.17 -0.42", "O 156 (In2GaZn) 3.11 0.49 -0.49", "O 111 (InGa2Zn, was Ga2Zn) 3.12 0.97 0.26", "Zn 70 (4 O) 3.25 0.30 0.15", "O 164 (In2Zn2) 3.28 -0.06 -0.23", "Ga 43 (4 O) 3.34 0.16 -0.32", "O 82 (In4) 3.38 0.52 0.22", "O 146 (In2Zn2) 3.46 -0.18 -0.12", "O 108 (InGaZn) 3.56 0.47 0.14", "O 97 (In2Ga) 3.65 -0.35 -0.23", "Zn 49 (4 O) 3.65 0.18 -0.29", "In 36 (5 O) 3.67 0.11 -0.14", "In 27 (6 O) 3.77 0.03 0.27", "In 33 (5 O) 3.86 -0.46 -0.20"]}, "initial-state_shifts_in_r²SCAN_of_the_cell's_95_O": {"mean_change_from_the_perfect_film_of_the_12_within_4_Å_eV": -0.06, "greatest_eV": {"here": 0.97, "at_the_same_sites_in_the_perfect_film": 0.98}, "number_over_+0.8_eV": {"here": 2, "at_the_same_sites_in_the_perfect_film": 2}}, "rough_addition_to_the_shifts_beside_the_defect_if_it_were_alone,_with_no_background_or_free_carriers,_as_a_point_charge_in_the_film's_calculated_static_permittivity_eV": 0.36, "mean_seconds_for_one_hole_on_16_vCPUs,_with_the_last_two_starting_from_r²SCAN's_orbitals": {"the start in PBEsol": 174, "r²SCAN": 287, "LAK": 382, "HSE06": 2015}, "run_times": ["r²SCAN ground state, with core levels and field gradients, in VASP, 2 runs (167 to 168 atoms): 643 to 848 s each on 16 vCPUs (AMD EPYC, Intel Xeon).", "single points with a core hole in r²SCAN, then LAK, then HSE06, in VASP, 2 runs (167 atoms): 2,549 to 3,169 s each on 16 vCPUs (AMD EPYC).", "LAK ground state, with core levels and field gradients, in VASP (167 atoms): 1,271 s on 16 vCPUs (AMD EPYC).", "HSE06 ground state, with core levels and field gradients, in VASP (167 atoms): 2,133 s on 16 vCPUs (AMD EPYC)."]}